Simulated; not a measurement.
{"material": "amorphous SiO₂/largely crystalline HfO₂ with an oxide layer of 50% Ga and 50% Nb", "family": "dipole layers between amorphous silica and largely crystalline hafnia", "design": {"dopant": "Ga", "codopant": "Nb", "share": 50}, "added_cations_1e14_per_cm2": {"Ga": 3.63, "Nb": 3.63}, "method": "Learned potentials made this structure. NEP89 quenched the two films, and PET-MAD relaxed them, and then, with every mass set to 25 u, melted the middle of the stack at 5000 K, held it at 3200 K for 4.5 ps, cooled it to 1400 K in 9 ps and then to 100 K, and relaxed it. r²SCAN at 500 eV (PAW, Γ point, dipole correction) then relaxed it for up to 12 steps, towards 0.12 eV/Å. Atoms tagged 0 stayed where the potentials put them, and those tagged 2 moved as one body. The undoped stacks' and crystalline oxides' values were calculated beforehand in the DFT code, with the same PAW files. A threshold shift is the vacuum step of a blank, which is the same stack with a layer of HfO₂, less this stack's.", "check_against_measurements": "This method missed its check: for six elements, differences between mean shifts were 0.32 V off, where 0.25 was allowed and predicting no change gives 0.44. That supports a large change's direction, and not its size. The other quantities are unchecked. No measured shift was compared for Ga. No measured shift was compared for Nb.", "limits": "There is no silicon channel, gate metal or fixed charge, and the layer was put at the interface by hand. The potentials have no explicit long-range electrostatics. PET-MAD's energies favour large dipoles more than r²SCAN's do, so it probably exaggerates differences between layers. The slab's free faces can set its gap. The melt's height is fixed by an assumed volume for each oxide, which the added thickness mostly repeats.", "note": "This is one small glass. Its step scatters from glass to glass by 0.6 to 1.2 V, depending on the layer, so only the mean of many is a prediction. A state's shares are as the DFT code divides it among the atoms, and another division would give other shares.", "zero_of_the_shifts": "The blank only adds HfO₂ to HfO₂, which should shift nothing, yet its vacuum step lies 0.26 ± 0.05 V from that of the stack with no layer, for an unknown cause. So the zero of these shifts is unsure by about that much, and those from the blank were mostly more negative than the measured ones. This layer's mean shift is negative from the blank and positive from the stack with no layer, so the calculation doesn't show which way it moves a threshold.", "threshold_shift_of_all_cells_V": {"mean": -0.053, "standard_error": 0.07, "cells": 127, "mean_from_the_stack_with_no_layer": 0.209}, "r2SCAN": {"vacuum_step_hafnia_less_silica_eV": -2.071, "slab_gap_eV": 3.768, "highest_filled_state_shares": {"O": 0.96, "Si": 0.02, "Hf": 0.0, "Ga": 0.0, "Nb": 0.01}, "lowest_empty_state_shares": {"O": 0.34, "Si": 0.0, "Hf": 0.13, "Ga": 0.01, "Nb": 0.52}, "threshold_shift_V": 0.463, "largest_force_left_eV_per_angstrom": 0.083, "dopants": {"Ga": {"effective_coordination_number": 4.35, "oxygen_bond_angstrom": 1.89, "share_of_its_oxygens_on_Si": 0.14, "share_of_its_oxygens_on_Hf": 0.57}, "Nb": {"effective_coordination_number": 4.95, "oxygen_bond_angstrom": 1.936, "share_of_its_oxygens_on_Si": 0.3, "share_of_its_oxygens_on_Hf": 0.45}}, "Si_O_Si_bridges": 44, "oxygens_on_one_Si": 8, "O_O_bonds": 0}, "structure_from_the_learned_potentials": {"cell_angstrom": [10.5, 10.5, 29.0], "elements": "O O O Si O Si O Si O O O Si Si O Si O Si O O Si O O O Si Si O O O Si Si O Si O Si O Si O Si O Si O O Si O Si O O O O Si O O O O O O O O O O Si O Si O Si O O O O O Si O Hf Hf O Hf O O O O O O Hf O Hf Hf O Hf O Hf O O O O O Hf Hf Hf O O Hf O Hf O O O O Hf Hf O O O Hf O O O Hf O O Hf O O O Hf O O O O O O Hf O Hf O O O Hf O O Hf O O Hf O O O Ga O O Ga Nb Ga Nb O Nb Ga O O O O O O O O O Nb O O", "tags": "111010011010001111101001000000111001010101100100101101010011110010001110222112122122121111221112111212121121212122121122212221212111212212121221111111111111111111111111", "positions_angstrom": [[2.576, 5.876, 9.881], [4.035, 1.08, 12.487], [4.575, 0.351, 9.814], [3.048, 6.274, 8.399], [5.874, 5.91, 9.791], [3.704, 4.766, 5.934], [3.866, 1.414, 7.444], [4.5, 10.442, 11.422], [0.507, 8.628, 11.715], [5.513, 8.206, 5.319], [6.884, 5.043, 12.198], [8.765, 9.824, 6.252], [5.03, 0.634, 8.261], [2.208, 0.648, 5.495], [1.844, 9.59, 11.576], [5.181, 7.551, 16.298], [5.658, 7.269, 8.919], [8.28, 8.511, 11.455], [8.426, 1.596, 9.802], [8.962, 6.721, 6.443], [4.346, 4.902, 11.582], [8.94, 5.704, 7.723], [10.147, 10.12, 5.407], [2.798, 4.802, 11.059], [7.987, 1.631, 8.238], [7.657, 6.452, 5.472], [0.04, 3.918, 8.88], [5.44, 9.821, 7.37], [5.764, 9.775, 5.762], [8.961, 4.293, 8.519], [7.096, 2.581, 18.033], [6.665, 8.558, 11.284], [0.814, 1.52, 9.007], [3.611, 1.467, 5.844], [2.461, 5.691, 5.331], [5.713, 5.771, 11.4], [8.666, 0.412, 7.442], [8.715, 2.805, 10.843], [1.766, 6.825, 7.578], [0.752, 10.399, 8.989], [6.324, 6.992, 7.516], [8.273, 4.167, 9.991], [1.954, 4.559, 13.874], [6.371, 1.542, 8.311], [6.106, 6.777, 5.911], [10.314, 2.814, 11.166], [8.414, 3.063, 7.589], [5.112, 5.533, 5.508], [1.914, 9.984, 10.007], [1.471, 6.856, 5.969], [6.37, 8.487, 9.681], [9.892, 9.739, 9.626], [4.819, 0.511, 5.167], [1.16, 0.726, 15.016], [8.879, 8.308, 6.848], [9.141, 1.861, 14.838], [3.632, 4.993, 7.554], [3.628, 3.132, 5.521], [1.71, 5.695, 18.159], [1.503, 0.272, 12.657], [9.62, 9.397, 11.207], [8.367, 7.043, 15.388], [1.202, 9.896, 5.914], [1.726, 8.403, 5.434], [7.245, 3.822, 13.179], [1.096, 9.805, 7.518], [4.09, 7.516, 8.597], [7.354, 10.024, 5.435], [7.946, 2.709, 12.238], [2.266, 3.39, 10.408], [0.809, 2.897, 9.868], [10.402, 6.494, 5.701], [4.178, 9.378, 23.399], [9.435, 9.373, 23.411], [5.325, 0.625, 23.833], [3.264, 9.441, 19.692], [7.001, 4.075, 20.162], [0.399, 2.373, 22.014], [4.272, 4.108, 19.895], [5.65, 5.877, 22.014], [5.321, 4.128, 23.828], [6.986, 5.851, 18.246], [4.174, 5.874, 23.398], [8.181, 2.373, 21.828], [8.629, 8.918, 16.236], [1.516, 0.625, 22.296], [9.707, 4.76, 16.924], [5.805, 7.56, 18.318], [1.657, 2.364, 18.287], [3.085, 5.855, 19.73], [0.402, 9.375, 22.016], [8.176, 5.877, 21.827], [2.624, 7.45, 16.692], [9.667, 2.31, 17.961], [7.109, 0.387, 16.601], [1.511, 7.624, 22.292], [5.794, 0.806, 18.164], [3.167, 2.345, 19.677], [9.519, 0.731, 19.956], [2.885, 0.63, 23.772], [0.47, 0.54, 18.53], [0.078, 7.619, 23.826], [5.668, 4.146, 18.373], [5.32, 7.625, 23.829], [7.277, 7.636, 20.203], [4.694, 9.531, 17.884], [8.139, 0.625, 23.789], [8.327, 5.801, 19.74], [4.175, 2.374, 23.401], [1.805, 0.592, 20.184], [2.924, 5.872, 21.809], [9.678, 10.468, 17.036], [1.512, 4.123, 22.294], [2.93, 9.386, 21.811], [1.951, 9.495, 18.092], [5.656, 9.378, 22.019], [8.346, 2.405, 19.657], [8.33, 4.418, 14.268], [2.881, 4.126, 23.767], [9.433, 2.371, 23.411], [0.396, 5.872, 22.011], [1.885, 7.612, 20.062], [8.136, 7.626, 23.784], [6.766, 4.126, 22.31], [0.078, 4.122, 23.828], [4.342, 0.638, 19.851], [2.928, 2.373, 21.81], [10.257, 9.019, 19.112], [2.882, 7.627, 23.761], [9.97, 6.531, 19.006], [8.429, 9.409, 19.732], [9.53, 4.054, 19.864], [9.43, 5.871, 23.41], [4.445, 7.753, 19.835], [8.135, 4.124, 23.784], [8.185, 9.383, 21.828], [0.46, 4.055, 18.467], [0.082, 0.622, 23.831], [5.249, 4.581, 16.39], [6.77, 0.626, 22.313], [7.017, 0.551, 19.853], [5.655, 2.375, 22.02], [6.765, 7.626, 22.311], [1.753, 4.149, 20.172], [4.418, 5.916, 18.2], [3.31, 5.016, 14.779], [3.775, 8.874, 16.303], [5.992, 9.918, 11.827], [1.954, 5.197, 12.378], [4.662, 3.587, 15.003], [0.931, 7.625, 18.116], [3.963, 6.078, 16.299], [10.148, 0.594, 13.881], [9.259, 9.604, 14.47], [2.901, 1.055, 14.125], [8.587, 1.524, 16.568], [4.555, 2.382, 18.081], [3.423, 9.205, 11.744], [10.352, 7.878, 16.66], [7.517, 8.734, 17.992], [3.915, 2.003, 15.368], [2.026, 2.966, 13.783], [5.86, 7.306, 11.954], [5.973, 3.213, 13.873], [3.52, 9.933, 14.896], [9.412, 5.522, 15.295], [9.472, 0.263, 12.079], [0.657, 5.31, 14.564]]}, "structure_after_r2SCAN": {"cell_angstrom": [10.5, 10.5, 29.0], "elements": "O O O Si O Si O Si O O O Si Si O Si O Si O O Si O O O Si Si O O O Si Si O Si O Si O Si O Si O Si O O Si O Si O O O O Si O O O O O O O O O O Si O Si O Si O O O O O Si O Hf Hf O Hf O O O O O O Hf O Hf Hf O Hf O Hf O O O O O Hf Hf Hf O O Hf O Hf O O O O Hf Hf O O O Hf O O O Hf O O Hf O O O Hf O O O O O O Hf O Hf O O O Hf O O Hf O O Hf O O O Ga O O Ga Nb Ga Nb O Nb Ga O O O O O O O O O Nb O O", "tags": "111010011010001111101001000000111001010101100100101101010011110010001110222112122122121111221112111212121121212122121122212221212111212212121221111111111111111111111111", "positions_angstrom": [[2.588, 5.854, 9.891], [4.003, 0.852, 12.496], [4.596, 0.304, 9.808], [3.048, 6.274, 8.399], [5.878, 5.858, 9.776], [3.704, 4.766, 5.934], [3.866, 1.414, 7.444], [4.516, 10.296, 11.377], [0.547, 8.44, 11.55], [5.513, 8.206, 5.319], [6.872, 4.896, 12.202], [8.765, 9.824, 6.252], [5.03, 0.634, 8.261], [2.208, 0.648, 5.495], [1.878, 9.412, 11.498], [5.277, 7.134, 16.177], [5.653, 7.228, 8.918], [8.316, 8.399, 11.415], [8.458, 1.561, 9.785], [8.962, 6.721, 6.443], [4.361, 4.825, 11.546], [8.94, 5.704, 7.723], [10.147, 10.12, 5.407], [2.824, 4.711, 11.007], [7.987, 1.631, 8.238], [7.657, 6.452, 5.472], [0.04, 3.918, 8.88], [5.44, 9.821, 7.37], [5.764, 9.775, 5.762], [8.961, 4.293, 8.519], [7.372, 2.084, 17.815], [6.7, 8.46, 11.28], [0.782, 1.513, 8.916], [3.611, 1.467, 5.844], [2.461, 5.691, 5.331], [5.739, 5.676, 11.385], [8.666, 0.412, 7.442], [8.779, 2.76, 10.815], [1.766, 6.825, 7.578], [0.736, 10.399, 8.969], [6.324, 6.992, 7.516], [8.306, 4.136, 10.007], [1.94, 4.208, 13.815], [6.371, 1.542, 8.311], [6.106, 6.777, 5.911], [10.379, 2.75, 11.126], [8.414, 3.063, 7.589], [5.112, 5.533, 5.508], [1.896, 10.055, 10.022], [1.471, 6.856, 5.969], [6.376, 8.428, 9.689], [9.892, 9.689, 9.577], [4.819, 0.511, 5.167], [1.216, 0.404, 15.096], [8.879, 8.308, 6.848], [9.209, 1.558, 14.839], [3.632, 4.993, 7.554], [3.628, 3.132, 5.521], [1.883, 5.219, 17.994], [1.548, -0.057, 12.724], [9.661, 9.264, 11.135], [8.415, 6.684, 15.38], [1.202, 9.896, 5.914], [1.726, 8.403, 5.434], [7.188, 3.611, 13.118], [1.096, 9.805, 7.518], [4.09, 7.516, 8.597], [7.354, 10.024, 5.435], [8.022, 2.586, 12.203], [2.321, 3.327, 10.284], [0.836, 2.865, 9.802], [10.402, 6.494, 5.701], [4.437, 8.899, 23.247], [9.694, 8.894, 23.259], [5.584, 0.146, 23.681], [3.468, 8.975, 19.536], [7.224, 3.577, 19.984], [0.658, 1.894, 21.862], [4.495, 3.645, 19.728], [5.909, 5.398, 21.862], [5.58, 3.649, 23.676], [7.162, 5.392, 18.101], [4.433, 5.396, 23.246], [8.44, 1.894, 21.676], [8.66, 8.593, 16.09], [1.775, 0.146, 22.144], [9.756, 4.342, 16.896], [5.987, 7.102, 18.164], [1.905, 1.906, 18.147], [3.256, 5.377, 19.569], [0.66, 8.896, 21.864], [8.435, 5.398, 21.675], [2.736, 7.01, 16.586], [9.927, 1.875, 17.851], [7.23, -0.142, 16.406], [1.77, 7.145, 22.14], [6.006, 0.296, 18.047], [3.412, 1.87, 19.53], [9.779, 0.288, 19.845], [3.144, 0.151, 23.62], [0.698, 0.103, 18.364], [0.337, 7.141, 23.674], [5.866, 3.691, 18.196], [5.579, 7.147, 23.678], [7.54, 7.158, 20.07], [4.86, 9.088, 17.759], [8.398, 0.147, 23.638], [8.536, 5.339, 19.579], [4.434, 1.896, 23.249], [2.044, 0.116, 20.028], [3.183, 5.393, 21.658], [9.697, 10.046, 17.064], [1.771, 3.644, 22.142], [3.188, 8.907, 21.659], [2.177, 9.082, 17.888], [5.915, 8.899, 21.867], [8.605, 1.942, 19.526], [8.189, 4.1, 14.333], [3.14, 3.648, 23.615], [9.692, 1.892, 23.259], [0.655, 5.393, 21.859], [2.127, 7.154, 19.89], [8.394, 7.147, 23.632], [7.025, 3.647, 22.158], [0.337, 3.643, 23.677], [4.583, 0.16, 19.727], [3.187, 1.894, 21.658], [10.532, 8.587, 19.016], [3.141, 7.148, 23.61], [10.174, 6.102, 18.889], [8.685, 8.959, 19.578], [9.765, 3.606, 19.751], [9.689, 5.392, 23.258], [4.691, 7.316, 19.696], [8.394, 3.646, 23.632], [8.444, 8.904, 21.676], [0.665, 3.588, 18.327], [0.341, 0.143, 23.679], [5.369, 4.152, 16.237], [7.029, 0.148, 22.162], [7.27, 0.103, 19.706], [5.914, 1.896, 21.868], [7.024, 7.147, 22.159], [1.981, 3.678, 20.023], [4.59, 5.455, 18.067], [3.307, 4.63, 14.728], [3.852, 8.468, 16.232], [6.008, 9.806, 11.831], [1.968, 4.932, 12.36], [4.656, 3.215, 14.861], [1.086, 7.188, 17.932], [4.079, 5.654, 16.19], [10.243, 0.333, 13.866], [9.42, 9.284, 14.382], [2.934, 0.694, 14.155], [8.646, 1.15, 16.531], [4.82, 1.893, 17.957], [3.458, 9.012, 11.588], [10.453, 7.521, 16.558], [7.663, 8.306, 17.905], [3.942, 1.665, 15.369], [1.989, 2.617, 13.745], [5.925, 7.196, 11.965], [5.877, 2.905, 13.627], [3.579, 9.558, 14.848], [9.405, 5.123, 15.287], [9.566, 0.101, 12.059], [0.617, 4.919, 14.503]]}, "run_times": ["melt and quench of 2 cells with the learned potential PET-MAD, 64 runs (168 atoms): 3,096 to 5,842 s each on 4 vCPUs (AMD EPYC, Intel Xeon).", "r²SCAN relaxation, 127 runs (168 atoms): 116 to 860 s each on 16 vCPUs (AMD EPYC, Intel Xeon).", "HSE06 single point, 4 runs (168 atoms): 423 to 811 s each on 16 vCPUs (AMD EPYC, Intel Xeon)."]}